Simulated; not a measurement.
{"formula": "LaGdCu2O2Se2", "space_group": "P4mm", "property": "Mössbauer parameters", "of": {"nucleus": "155Gd"}, "method": {"name": "r²SCAN", "program": "dft", "known_error": "In our tests its isomer shifts missed 17 measured ones by 0.02 mm/s on average, of a range of 0.7."}, "notes": ["The parameters are for atoms at rest. Velocities are for the γ ray of 86.5 keV. The coupling is eQVzz, for the ground level's tabulated quadrupole moment Q of +1270 mb (Stone, IAEA, INDC(NDS)-0833, 2021).", "The isomer shift is against a source in SmPd₃, from the density at the nucleus by a straight line that is fitted to the measured shifts of 17 sites. Thirteen of those sites are in closely related silicides, and none is in an oxide. In our tests on three metals, Vzz was 0.4 to 1.6 times the measured one.", "Spin–orbit coupling is left out, which can move the gradients at and beside Gd. In our tests it moved some heavy elements' by next to nothing, and Bi's in Bi₂Se₃ by over half.", "The gradients are those of the magnetic state, whose order, uneven filling of the orbitals or slight distortion can give a site a gradient or an asymmetry that the structure's symmetry forbids.", "The remaining notes are on the crystal's structure and ground state.", "r²SCAN binds monovalent Cu in oxides too weakly against divalent Cu and the metal, by about 0.1 eV for each Cu atom in our test against measurement. So it makes Cu₂O unstable against CuO and Cu, though the real one is stable.", "The gap in r²SCAN is typically 20 to 30% too narrow, by our tests.", "r²SCAN can choose the wrong magnetic order, or give one to a crystal that really has none."], "structure": {"cell": {"a": 3.984, "c": 8.78}, "sites": [["La", "1a", 0, 0, 0], ["Gd", "1b", 0.5, 0.5, 0.2726], ["Cu", "2c", 0.5, 0, 0.6335], ["O", "2c", 0.5, 0, 0.1459], ["Se", "1a", 0, 0, 0.4628], ["Se", "1b", 0.5, 0.5, 0.8076]], "relaxed_in": "r²SCAN", "starting_structure": "a calculated one from the Open Quantum Materials Database"}, "values": {"sites": {"Gd": {"isomer_shift_mm_per_s": 0.55, "quadrupole_coupling_mm_per_s": 7.3, "Vzz_1e21_V_per_m2": 16.6, "asymmetry": 0, "Vzz_axis": "along c"}}}, "ground_state": {"method": "r²SCAN", "program": "dft", "energy_above_hull_meV_per_atom": 7, "magnetic_order": "antiferromagnetic"}, "notes_on_the_results": {"notes": ["No hyperfine field is given, since in our tests at Eu and Gd its contact part was 3 to 8 times the whole measured field."]}, "run_times": {"this_property": ["r²SCAN single point with electric field gradients (16 atoms, 150 k-points, spin-polarised): 5.7 min on 4 vCPUs (Intel Xeon)."]}}